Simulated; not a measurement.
{"formula": "RbZn(HSeO3)2Cl", "space_group": "P2/c", "property": "point defect", "of": {"defect": "Ba on Rb's site"}, "method": {"name": "HSE06 supercell at one k-point, with the atoms held where r²SCAN left them after a search in PBEsol, and corrected for its size", "program": "VASP 6.6.1, with our DFT code for the band gap and the permittivities, and pydefect 0.10.1 for the correction"}, "notes": ["Charges from +1 to −3 were calculated, in a supercell of 104 atoms whose images lie 12.3 Å apart. There, at one mean-value k-point, away from Γ, VASP relaxed 20 defect structures with PBEsol, and then, with r²SCAN, the best at each charge that the defect held. A relaxation stops, often at its first step in the second functional, once it is predicted to gain under 4 meV more in the first or 8 meV in the second, and that gain is counted. One that runs out of steps may have up to 50 meV left. The size correction (after Kumagai and Oba) uses a static permittivity of 4.5 to 8.0 by axis.", "This Ba has its usual valence at a charge of +1, so at −1 and −3 the last electrons may be trapped on the host's atoms beside it. Only the nearest neighbours are listed, so longer bonds may be left out.", "The remaining notes are on the crystal's structure and ground state.", "The gap in r²SCAN is typically 20 to 30% too narrow, by our tests."], "caution": "Some of these results are doubtful; see the notes after them.", "structure": {"cell": {"a": 6.426, "b": 6.157, "c": 10.733, "beta": 103.28}, "sites": [["Rb", "2e", 0, 0.1628, 0.25], ["Zn", "2f", 0.5, 0.5605, 0.25], ["H", "4g", 0.0687, 0.341, 0.589], ["Se", "4g", 0.2954, 0.311, 0.9886], ["Cl", "2f", 0.5, 0.9338, 0.25], ["O", "4g", 0.0326, 0.2155, 0.926], ["O", "4g", 0.2463, 0.4523, 0.1157], ["O", "4g", 0.3135, 0.491, 0.3835]], "relaxed_in": "r²SCAN", "starting_structure": "a measured one from the Crystallography Open Database"}, "values": {"host_band_gap_eV": 5.9, "stable_charges": null, "transition_levels": [{"charges": "+1/-1", "above_valence_band_eV": null, "below_conduction_band_eV": null}, {"charges": "-1/-3", "above_valence_band_eV": null, "below_conduction_band_eV": null}]}, "ground_state": {"method": "r²SCAN", "program": "our DFT code", "energy_above_hull_meV_per_atom": 0, "magnetic_order": "none"}, "notes_on_the_results": {"notes": ["VASP then ran HSE06 on five of the defect's structures and on the perfect cell, with the atoms held. Those are the states that were stable in r²SCAN or might become so, and the hybrid hasn't tested any other charge. The valence-band top is the perfect cell's highest level, moved by r²SCAN's step from its k-point to the true top, and the gap of 5.9 eV is HSE06's by our DFT code.", "The study in r²SCAN has these doubts. At a charge of −1, but for the move of the conduction-band bottom to HSE06's, electrons are bound hardly more deeply than in the perfect crystal, if at all, and may lie on the host. So that charge isn't counted. At a charge of −3, but for the move of the conduction-band bottom to HSE06's, electrons are bound hardly more deeply than in the perfect crystal, if at all, and may lie on the host. So that charge isn't counted. Whether a charge more negative than +1 is stable isn't known, since that turns on an energy that this method can't give. The hybrid ran only on its structures, so a level beside a charge of −1 and −3 isn't settled here either.", "As the Fermi level rises through the gap, the defect's charge seems to go from +1 to −1, then −3. (+1/−1) isn't settled, and came out 3.95 eV above the valence-band top and 1.95 eV below the conduction-band bottom. It takes more than one electron at once (negative U), and there the charge 0 lies 0.35 eV higher. (−1/−3) isn't settled, and came out 4.47 eV above the valence-band top and 1.43 eV below the conduction-band bottom. It takes more than one electron at once (negative U), and there the charge −2 lies 0.43 eV higher.", "Counting from the valence-band top, the study from r²SCAN's energies, in the same gap, has (+1/−1) at 3.76 eV; (−1/−3) at 4.33 eV. Not all of that study's levels are settled.", "At a charge of +1, it has 8 O at 2.79 to 3.52 Å, 2 Cl at 3.32 to 3.35 Å and 2 H at 3.53 Å, where Rb had 8 O at 2.97 to 3.55 Å, 2 Cl at 3.51 Å and 2 H at 3.59 Å. At a charge of −1, it has 7 O at 2.58 to 3.03 Å, 3 H at 3.07 to 3.61 Å and 2 Cl at 3.37 to 3.44 Å, where Rb had 8 O at 2.97 to 3.55 Å, 2 Cl at 3.51 Å and 2 H at 3.59 Å (of which 1 O is now 3.85 Å away), and one O atom has moved 1.0 Å towards the defect's site. At a charge of −3, it has 7 O at 2.58 to 3.06 Å, 3 H at 3.08 to 3.58 Å and 1 Cl at 3.40 Å, where Rb had 8 O at 2.97 to 3.55 Å, 2 Cl at 3.51 Å and 2 H at 3.59 Å (of which 1 Cl is now 3.80 Å away and 1 O is now 3.77 Å away), and one O atom has moved 1.1 Å towards the defect's site.", "At a charge of −2, HSE06 leaves a force of 0.9 eV/Å, net of any in the perfect cell, on an atom of a localised state that misses being stable by 0.43 eV, so that state might gain up to some tenths of an eV by relaxing.", "HSE06 often makes so wide a gap too narrow, by a few tenths of an eV or, in the widest, by over 2 eV, so levels may lie further from one edge or both than is given, and one just inside the true gap may be missed."], "on_the_method": {"known_error": "Twenty donors' levels were 0.13 eV from measured ones on average, but the eight deeper than 0.1 eV were 0.3 off and the worst 1.2."}}, "run_times": {"this_property": ["Our DFT code, r²SCAN single point (26 atoms, 24 k-points): 14 s on 4 vCPUs (Intel Xeon).", "Our DFT code, HSE06 single point with band energies (26 atoms, 12 k-points, bands at 1 k-point): 61 s on 16 vCPUs (Intel Xeon).", "Our DFT code, r²SCAN single point with band energies (26 atoms, 48 k-points, bands at 4 k-points): 13 s on 16 vCPUs (Intel Xeon).", "Our DFT code, r²SCAN DFPT Γ-point phonons, permittivity and Born charges with their ground state (26 atoms, 24 k-points, further k-points of its own for the field's response): 77 s on 16 vCPUs (Intel Xeon).", "pydefect, finite-size charge corrections, 25 runs: 2 to 3 s each on 4 vCPUs, summing to 63 s.", "Its runs, timed or not, include those on the perfect crystal, and the semilocal search for the defect's structures."]}}